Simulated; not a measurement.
{"formula": "RbTlGeOSeS", "space_group": "C2/m", "property": "refractive index and optical absorption", "method": {"name": "r²SCAN+rVV10 by independent particles, moved to HSE06's gap, without excitons, local fields, phonons or spin–orbit coupling", "program": "dft", "known_error": "In our tests on 54 crystals with direct gaps over 1.2 eV, it missed the refractive index measured below the gap by 3% on average, while Abbe numbers were about a quarter too high, and absorption near the edge was often only half the measured."}, "notes": ["If p, d or f levels of Tl form a band edge, spin–orbit coupling mixes them, which can brighten a weak or forbidden transition, though not one that parity forbids, and can shrink the spread between polarisations.", "The onsets share the error of HSE06's gap. In our tests on 150 semiconductors to which it gave 1 to 4 eV, HSE06 missed the measured gap by 0.3 eV on average, and was up to about 1 eV too narrow in ionic ones.", "Coordinates of k are in the reciprocal axes of the conventional cell.", "The remaining notes are on the crystal's structure and ground state.", "The gap in r²SCAN+rVV10 is typically 20 to 30% too narrow, by our tests."], "caution": "Some of these results are doubtful; see the notes after them.", "structure": {"cell": {"a": 12.86, "b": 6.579, "c": 9.655, "beta": 128.9}, "sites": [["Rb", "4i", 0.2196, 0, 0.1186], ["Tl", "4i", 0.0963, 0, 0.3812], ["Ge", "4i", 0.3988, 0, 0.827], ["O", "4g", 0, 0.3065, 0], ["Se", "4i", 0.4208, 0, 0.6095], ["S", "4i", 0.1986, 0, 0.7457]], "relaxed_in": "r²SCAN+rVV10", "starting_structure": "a calculated one from the Open Quantum Materials Database"}, "values": {"refractive_index_at_long_wavelengths": 2.24, "electronic_permittivity": 5.01, "refractive_index_at_589_nm": 2.38, "refractive_index_at_589_nm_by_polarisation": {"perpendicular to the ab plane": 2.29, "along b": 2.36, "along a": 2.49}, "birefringence_at_long_wavelengths": 0.149, "birefringence_at_589_nm": 0.207, "abbe_number": 11, "onset_of_direct_absorption_at_1_per_μm_eV": 2.97, "onset_above_band_gap_eV": 0.15, "onset_of_direct_absorption_at_10_per_μm_eV": 3.63, "direct_absorption_at_589_nm_per_μm": 0, "efficiency_of_an_ideal_solar_cell_0.5_μm_thick_by_direct_absorption_percent": 5.0}, "ground_state": {"method": "r²SCAN+rVV10", "program": "dft", "energy_above_hull_meV_per_atom": 30, "magnetic_order": "none"}, "notes_on_the_results": {"notes": ["Every transition is moved up by 0.50 eV, which makes the least direct gap 2.87 eV, as in HSE06. The band gap in HSE06 is 2.83 eV, and without phonons nothing is absorbed between the two.", "The transition across r²SCAN+rVV10's least direct gap, at a point near k = (0.02, 0.54, 0), is weak: its Kane energy 2|p|²/m is 0.19 eV, as a mean over polarisations. The first transition at that point whose mean Kane energy is 1 eV or more lies 0.80 eV higher.", "Some polarisation reaches 1 per μm at 2.93 eV, and at 3.68 eV all of them do, a spread of 0.75 eV. The first polarisation lies along b and the last at 28° from c, 90° apart.", "Up to 10 eV, the mean ε₂, smoothed by 0.1 eV, has a peak of 7.2 at 5.3 eV.", "Sunlight (AM1.5G) offers 2.9 mA/cm² above the band gap of 2.83 eV, of which a film 500 nm thick on a mirror, with no reflection at its front, absorbs 2.1. With only the radiative loss of a perfect absorber with that gap, a film's efficiency would be 5.0%.", "Spin–orbit coupling, which is left out, narrows the least direct gap by 0.15 eV, and may move the onsets by as much. The Abbe number would be lower, with the edge so near to blue light.", "The remaining notes are on the crystal's structure and ground state.", "The crystal's relaxation began in space group P-1 with 12 atoms in the primitive cell, and ended within 0.03 Å of the higher symmetry of space group C2/m."]}, "run_times": {"this_property": ["HSE06 single point with band energies (12 atoms, 40 k-points, bands at 8 k-points): 39 s on 16 vCPUs (Intel Xeon).", "r²SCAN+rVV10 single point with independent-particle optics (12 atoms, 60 k-points, 122 bands, k·p interpolation between the k-points): 20 s on 16 vCPUs (AMD EPYC).", "r²SCAN+rVV10 single point with independent-particle optics (12 atoms, 60 k-points, 1 k-point for the optics, 22 empty bands): 18 s on 16 vCPUs (Intel Xeon).", "Together these used 21 vCPU-minutes."]}}